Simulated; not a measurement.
{"formula": "Ba4GeAs4", "space_group": "P4_2/nmc", "property": "orbital make-up of the electronic states", "method": {"name": "r²SCAN+rVV10, with Löwdin's projections of the states", "program": "our DFT code", "known_error": "In our tests on 61 crystals, our DFT code and VASP agreed within 0.05 eV on a centre and 1 point on a share nine times in ten, but another choice of orbitals often changes a share by 10 to 60% of itself, and typically moves a centre by 0.1 eV, or by 0.3 for an early metal's d and 0.7 for a metal's p."}, "notes": ["Our DFT code projects the states on free atoms' orbitals, made orthogonal by Löwdin's method, and our own script averages over energy, so counts and shares are approximate.", "A shell's centre is the mean energy of the middle 80% of its filled states, over all its element's atoms, and its marks are the means around their 10% and 90% points. Its count includes its share of the bonds, so a formally empty shell has one too.", "Energies are from the valence-band top, and states are counted down to −17 eV. A shell may have gaps between its marks, so its centre is a mean and needn't be a level. Weight in a distant band can pull a mark far out, and the centre too.", "The shares of the highest filled and the lowest empty state are means over any states that are degenerate with them. Those within 0.3 eV can differ, since a flatter band nearby can outweigh that state.", "The rest of the states lies in shells that aren't named, such as most elements' outer s, or in no orbital, as between the atoms. Most metals' empty p shells aren't projected on, so their neighbours' counts and shares take in part of that weight.", "The empty d shell of Ba is projected on for the shares, and not for the counts.", "The d shell of Ba is wide enough to take in part of the neighbours' states, so its weight in the filled states can be too high.", "These states are calculated without spin–orbit coupling, which would split Ba 5p."], "caution": "The crystal's structure or ground state is in some doubt; see the notes after the results.", "structure": {"origin_choice": 2, "cell": {"a": 9.39, "c": 6.825}, "sites": [["Ba", "8g", 0.25, 0.0174, 0.5637], ["Ge", "2a", 0.75, 0.25, 0.75], ["As", "8g", 0.25, 0.5277, 0.0512]], "relaxed_in": "r²SCAN+rVV10", "starting_structure": "a calculated one from the Alexandria database"}, "values": {"filled_shells": {"Ba 5p": {"electrons_per_atom": 6.0, "centre_eV": -13.26, "lower_mark_eV": -13.6, "upper_mark_eV": -12.6}, "Ge 4s": {"electrons_per_atom": 1.3, "centre_eV": -9.16, "lower_mark_eV": -12.9, "upper_mark_eV": -6.7}, "Ge 4p": {"electrons_per_atom": 2.6, "centre_eV": null, "lower_mark_eV": null, "upper_mark_eV": -2.7}, "As 4s": {"electrons_per_atom": 1.7, "centre_eV": -9.57, "lower_mark_eV": -11.7, "upper_mark_eV": -6.5}, "As 4p": {"electrons_per_atom": 4.5, "centre_eV": -1.42, "lower_mark_eV": -4.0, "upper_mark_eV": -0.4}}, "shares_within_0.3_eV_of_the_valence_band_top_percent": {"As 4p": 83, "Ba 5d": 13, "the rest": 4}, "shares_within_0.3_eV_of_the_conduction_band_bottom_percent": {"Ba 5d": 59, "As 4p": 24, "Ge 4s": 5, "Ge 4p": 2, "As 4s": 1, "the rest": 8}, "shares_of_the_highest_filled_state_percent": {"As 4p": 87, "Ba 5d": 9, "the rest": 4}, "shares_of_the_lowest_empty_state_percent": {"Ba 5d": 58, "As 4p": 24, "Ge 4s": 5, "Ge 4p": 2, "As 4s": 1, "the rest": 9}}, "ground_state": {"method": "r²SCAN+rVV10", "program": "our DFT code", "energy_above_hull_meV_per_atom": 29, "magnetic_order": "none"}, "notes_on_the_results": {"notes": ["Part of Ge 4p lies far down, among the s bands, which pull its lower mark down to −10.7 eV, and can pull its centre too, which comes out at −4.72 eV, so neither is given as a value.", "The highest energy at which Ba 5p holds most of the states is −13.01 eV, and the next band begins 1.50 eV above that.", "The remaining notes are on the crystal's structure and ground state.", "The crystal lies 29 meV per atom above another structure of this formula, a measured one (COD 1536005) in space group P-43n.", "In r²SCAN+rVV10, a gap as narrow as this crystal's is often half the real one, or less."]}, "run_times": {"this_property": ["Our DFT code, r²SCAN+rVV10 single point with density of states, 2 runs (18 atoms, 45 k-points, 288-point k-mesh for the density of states): 44 to 57 s each on 16 vCPUs (AMD EPYC).", "Of these, the runs added for the analysis of the shells (methods run: r²SCAN+rVV10) used 15 vCPU-minutes.", "Of these, the runs added for the analysis of the band edges (methods run: r²SCAN+rVV10) used 12 vCPU-minutes.", "A calculation may also rest on runs that weren't added for it."]}}